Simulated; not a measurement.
{"series": "Crystals in P2_13 with 4 Pt, 4 Si and 4 X in the primitive cell: Hall coefficients", "what_changes": "the element X, and at times its site or the structure's type", "about": "These values are gathered from the members' own records, and the series may have further members that aren't given here. A pair of members is compared in the methods that have both. The methods disagree on it if two put it in opposite orders, each by more than any stated margin, and it's otherwise too close to tell if one is within that margin. Signs are counted likewise. A percentage is null where the mean size is within the margin. Agreement between methods doesn't show that they're right.", "quantities": [{"quantity": "the mean weak-field Hall coefficient at 295 K, for equal mean free paths, in 1e-10 m³/C", "methods_and_checks": ["Plane-wave PAW DFT, on perfect crystals at zero pressure, some of which may really be disordered, or stable only at another pressure or temperature. The main method is r²SCAN. Every method takes the main one's 0 K lattice. The transport is semiclassical, and the scattering isn't calculated: all states are assumed to have equal paths. The mean is a third of the Hall tensor's trace, and is negative for electrons. Our Hall coefficients missed their lab check, which was fixed beforehand for equal paths. In 15 nonmagnetic compounds at room temperature, two of them silicides and none an aluminide, the main method's differed from the measured ones by a median 59%, with one sign wrong, and 5 of 14 elements' signs were wrong too. For equal times the compounds' differed by 57%, with no sign wrong. With the phonons' own scattering they differed by 39%, with no sign wrong, in the 14 that gave a value. Most of the measurements are of films or were read off figures, and three doubtful ones were left out. Other studies of three of our worst misses, which we looked for only afterwards, differ from those used by up to tenfold and lie nearer to ours, so these figures may overstate our errors up to twofold."], "members": [{"member": "CaPtSi (P2_13)", "r²SCAN": 9.12, "PBEsol": 8.82, "LAK": 9.44, "HSE06": 9.12, "r²SCAN with spin–orbit coupling": 8.88}, {"member": "SrPtSi (P2_13)", "r²SCAN": 11.2, "PBEsol": 11.0, "LAK": 11.5, "HSE06": 11.5, "r²SCAN with spin–orbit coupling": 10.9}, {"member": "BaPtSi (P2_13)", "r²SCAN": 13.5, "PBEsol": 13.8, "LAK": 13.5, "HSE06": 14.2, "r²SCAN with spin–orbit coupling": 13.4}], "agreement": {"margin": 0.05, "all methods": {"on_each_member's_sign": {"agree": 3, "disagree": 0}, "on_each_pair's_order": {"agree": 3, "disagree": 0}}, "PBEsol against r²SCAN": {"on_each_member's_sign": {"agree": 3, "disagree": 0}, "on_each_pair's_order": {"agree": 3, "disagree": 0}, "mean_difference": -0.0667, "mean_absolute_difference_as_percent_of_the_mean_size": 2.4, "mean_absolute_difference_in_changes_between_members_as_percent_of_their_mean_size": 13.7}, "LAK against r²SCAN": {"on_each_member's_sign": {"agree": 3, "disagree": 0}, "on_each_pair's_order": {"agree": 3, "disagree": 0}, "mean_difference": 0.207, "mean_absolute_difference_as_percent_of_the_mean_size": 1.8, "mean_absolute_difference_in_changes_between_members_as_percent_of_their_mean_size": 7.3}, "HSE06 against r²SCAN": {"on_each_member's_sign": {"agree": 3, "disagree": 0}, "on_each_pair's_order": {"agree": 3, "disagree": 0}, "mean_difference": 0.333, "mean_absolute_difference_as_percent_of_the_mean_size": 3.0, "mean_absolute_difference_in_changes_between_members_as_percent_of_their_mean_size": 16.0}, "r²SCAN with spin–orbit coupling against r²SCAN": {"on_each_member's_sign": {"agree": 3, "disagree": 0}, "on_each_pair's_order": {"agree": 3, "disagree": 0}, "mean_difference": -0.213, "mean_absolute_difference_as_percent_of_the_mean_size": 1.9, "mean_absolute_difference_in_changes_between_members_as_percent_of_their_mean_size": 4.6}}}, {"quantity": "the mean weak-field Hall coefficient at 295 K, for equal relaxation times, in 1e-10 m³/C", "methods_and_checks": ["Plane-wave PAW DFT, on perfect crystals at zero pressure, some of which may really be disordered, or stable only at another pressure or temperature. The main method is r²SCAN. Every method takes the main one's 0 K lattice. The transport is semiclassical, and the scattering isn't calculated: all states are assumed to have equal times. The mean is a third of the Hall tensor's trace, and is negative for electrons. Our Hall coefficients missed their lab check, which was fixed beforehand for equal paths. In 15 nonmagnetic compounds at room temperature, two of them silicides and none an aluminide, the main method's differed from the measured ones by a median 59%, with one sign wrong, and 5 of 14 elements' signs were wrong too. For equal times the compounds' differed by 57%, with no sign wrong. With the phonons' own scattering they differed by 39%, with no sign wrong, in the 14 that gave a value. Most of the measurements are of films or were read off figures, and three doubtful ones were left out. Other studies of three of our worst misses, which we looked for only afterwards, differ from those used by up to tenfold and lie nearer to ours, so these figures may overstate our errors up to twofold."], "members": [{"member": "CaPtSi (P2_13)", "r²SCAN": 11.6, "PBEsol": 11.6, "LAK": 11.8, "HSE06": 11.6, "r²SCAN with spin–orbit coupling": 10.3}, {"member": "SrPtSi (P2_13)", "r²SCAN": 11.8, "PBEsol": 11.5, "LAK": 12.2, "HSE06": 11.1, "r²SCAN with spin–orbit coupling": 9.98}, {"member": "BaPtSi (P2_13)", "r²SCAN": 12.8, "PBEsol": 13.6, "LAK": 12.7, "HSE06": 10.8, "r²SCAN with spin–orbit coupling": 10.6}], "agreement": {"margin": 0.05, "all methods": {"on_each_member's_sign": {"agree": 3, "disagree": 0}, "on_each_pair's_order": {"agree": 0, "disagree": 3}}, "PBEsol against r²SCAN": {"on_each_member's_sign": {"agree": 3, "disagree": 0}, "on_each_pair's_order": {"agree": 2, "disagree": 1}, "mean_difference": 0.167, "mean_absolute_difference_as_percent_of_the_mean_size": 3.0, "mean_absolute_difference_in_changes_between_members_as_percent_of_their_mean_size": 91.7}, "LAK against r²SCAN": {"on_each_member's_sign": {"agree": 3, "disagree": 0}, "on_each_pair's_order": {"agree": 3, "disagree": 0}, "mean_difference": 0.167, "mean_absolute_difference_as_percent_of_the_mean_size": 1.9, "mean_absolute_difference_in_changes_between_members_as_percent_of_their_mean_size": 41.7}, "HSE06 against r²SCAN": {"on_each_member's_sign": {"agree": 3, "disagree": 0}, "on_each_pair's_order": {"agree": 0, "disagree": 3}, "mean_difference": -0.9, "mean_absolute_difference_as_percent_of_the_mean_size": 7.5, "mean_absolute_difference_in_changes_between_members_as_percent_of_their_mean_size": 166.7}, "r²SCAN with spin–orbit coupling against r²SCAN": {"on_each_member's_sign": {"agree": 3, "disagree": 0}, "on_each_pair's_order": {"agree": 2, "disagree": 1}, "mean_difference": -1.77, "mean_absolute_difference_as_percent_of_the_mean_size": 14.7, "mean_absolute_difference_in_changes_between_members_as_percent_of_their_mean_size": 75.0}}}, {"quantity": "the transverse magnetoresistance at 295 K, in 10 T and for a path of 10 nm, in %", "methods_and_checks": ["Plane-wave PAW DFT, on perfect crystals at zero pressure, some of which may really be disordered, or stable only at another pressure or temperature. The main method is r²SCAN. Every method takes the main one's 0 K lattice. The transport is semiclassical, and the scattering isn't calculated: all states are assumed to have equal paths. It's a mean over three axes at right angles, and has no lab check."], "members": [{"member": "CaPtSi (P2_13)", "r²SCAN": 0.86, "PBEsol": 0.85, "LAK": 0.87, "HSE06": 0.98, "r²SCAN with spin–orbit coupling": 1.0}, {"member": "SrPtSi (P2_13)", "r²SCAN": 1.0, "PBEsol": 0.99, "LAK": 0.99, "HSE06": 1.1, "r²SCAN with spin–orbit coupling": 1.2}, {"member": "BaPtSi (P2_13)", "r²SCAN": 0.87, "PBEsol": 0.9, "LAK": 0.87, "HSE06": 0.95, "r²SCAN with spin–orbit coupling": 1.3}], "agreement": {"margin": 0.01, "all methods": {"on_each_member's_sign": {"agree": 3, "disagree": 0}, "on_each_pair's_order": {"agree": 1, "disagree": 2}}, "PBEsol against r²SCAN": {"on_each_member's_sign": {"agree": 3, "disagree": 0}, "on_each_pair's_order": {"agree": 2, "disagree": 0, "too_close_to_tell": 1}, "mean_difference": 0.00333, "mean_absolute_difference_as_percent_of_the_mean_size": 1.8, "mean_absolute_difference_in_changes_between_members_as_percent_of_their_mean_size": 28.6}, "LAK against r²SCAN": {"on_each_member's_sign": {"agree": 3, "disagree": 0}, "on_each_pair's_order": {"agree": 2, "disagree": 0, "too_close_to_tell": 1}, "mean_difference": 0.0, "mean_absolute_difference_as_percent_of_the_mean_size": 0.7, "mean_absolute_difference_in_changes_between_members_as_percent_of_their_mean_size": 14.3}, "HSE06 against r²SCAN": {"on_each_member's_sign": {"agree": 3, "disagree": 0}, "on_each_pair's_order": {"agree": 2, "disagree": 0, "too_close_to_tell": 1}, "mean_difference": 0.1, "mean_absolute_difference_as_percent_of_the_mean_size": 11.0, "mean_absolute_difference_in_changes_between_members_as_percent_of_their_mean_size": 28.6}, "r²SCAN with spin–orbit coupling against r²SCAN": {"on_each_member's_sign": {"agree": 3, "disagree": 0}, "on_each_pair's_order": {"agree": 1, "disagree": 1, "too_close_to_tell": 1}, "mean_difference": 0.257, "mean_absolute_difference_as_percent_of_the_mean_size": 28.2, "mean_absolute_difference_in_changes_between_members_as_percent_of_their_mean_size": 207.1}}}]}